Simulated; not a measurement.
{"formula": "Ca2Ag2Ge", "space_group": "C2/m", "property": "Bader charges", "method": {"name": "r²SCAN, with Bader's analysis of the density", "program": "our DFT code", "known_error": "In our tests on over 100 crystals, our DFT code's and VASP's mean charges of an element differed by 0.01 e in the median, and by about 0.3 e at most, in perchlorates, where our DFT code's match a calculation with all the electrons."}, "notes": ["Sites are numbered by element in the order of the structure's list, and are given only where an element's atoms differ by 0.05 e or more.", "A Bader charge is not an oxidation state: in a salt it's usually smaller, and in an alloy it also counts how the atoms share the space.", "Our own script averages the atoms' charges, and gives any maximum of the density on a bond between two like atoms of a non-metal or metalloid to those atoms.", "Electrons between the atoms, as in an electride, count as an atom's unless the density has a maximum there."], "values": {"mean_charges_e": {"Ca": 1.38, "Ag": -0.93, "Ge": -0.91}, "charges_of_unlike_sites_e": {"Ag1": -0.63, "Ag2": -1.22}, "mean_basin_volumes_Å3": {"Ca": 15.4, "Ag": 31.0, "Ge": 27.6}}, "structure": {"cell": {"a": 10.741, "b": 4.434, "c": 11.195, "beta": 115.4}, "sites": [["Ca", "4i", 0.0165, 0, 0.3422], ["Ca", "4i", 0.1974, 0, 0.1169], ["Ag", "4i", 0.3486, 0, 0.4446], ["Ag", "4i", 0.4868, 0, 0.1163], ["Ge", "4i", 0.2764, 0, 0.6645]], "relaxed_in": "r²SCAN", "starting_structure": "a calculated one from the Alexandria database"}, "ground_state": {"method": "r²SCAN", "program": "our DFT code", "energy_above_hull_meV_per_atom": 96, "magnetic_order": "none"}, "run_times": {"this_property": ["Our DFT code, r²SCAN single point with Bader charges (10 atoms, 450 k-points): 19 s on 16 vCPUs (Intel Xeon)."]}}